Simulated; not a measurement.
{"formula": "BaSrCa2Se4", "space_group": "P2/m", "property": "lattice thermal conductivity", "of": {"temperature_K": 300}, "method": {"name": "the phonons' Boltzmann equation with three-phonon, four-phonon and isotope scattering, and wave-like tunnelling between branches, on forces from r²SCAN+rVV10", "program": "The DFT code, phono3py 4.13 and FourPhonon 1.3, with our own scripts for the force constants", "known_error": "In our test of r²SCAN near 300 K on 44 crystals that are bonded in three dimensions, it lay typically 13% above single crystals' measured values and 50% above polycrystals', and one in ten was off by a factor of 2."}, "notes": ["Ba and Sr are ordered here on sites with like surroundings, over which a real sample may mix them at random. The conductivity is the ordered model's. Scattering by disorder is left out, so the disordered alloy's may be several times lower, above all where it mixes unlike masses.", "The conductivity is a mean over directions, for the perfect lattice as it is at 0 K, whether or not that survives to this temperature.", "The force constants were fitted to the forces in 178 randomly displaced supercells, with Born charges found by perturbation theory with r²SCAN.", "The strongest bonds set the cubic forces' share, which says little of a loosely held atom.", "The carriers' medians are weighted by the heat that each mode carries, and that of the free path needn't be the product of the other two. These medians follow whichever modes still carry the heat, so more scattering can raise them.", "Branches are counted from the lowest at each wavevector.", "The phonons' mesh has 1,377 wavevectors, and a listed mode's share of the heat is that of all its equivalent wavevectors together. The modes nearest Γ also stand for the longer waves that the mesh misses, so their shares, and those of the lowest frequencies, depend on the mesh.", "Tunnelling between branches is in the conductivity, and is left out of the shares of the heat and of the medians.", "An element's sites are numbered in the order in which the structure lists them.", "Wavevectors q are in the reciprocal axes of the conventional cell.", "The remaining notes are on the crystal's structure and ground state.", "The gap in r²SCAN+rVV10 is typically 20 to 30% too narrow, by our tests."], "structure": {"cell": {"a": 7.554, "b": 4.358, "c": 7.575, "beta": 109.39}, "sites": [["Ba", "1a", 0, 0, 0], ["Sr", "1e", 0.5, 0.5, 0], ["Ca", "1f", 0, 0.5, 0.5], ["Ca", "1g", 0.5, 0, 0.5], ["Se", "2m", 0.2505, 0, 0.7324], ["Se", "2n", 0.264, 0.5, 0.2727]], "relaxed_in": "r²SCAN+rVV10", "starting_structure": "a calculated one from the Alexandria database"}, "values": {"conductivity_W_per_m_K": 5.5, "conductivity_by_axis_W_per_m_K": {"a": 5.2, "b": 5.9, "c": 5.3}, "isotopically_pure_conductivity_W_per_m_K": 5.6, "conductivity_in_100_nm_grains_W_per_m_K": 3.4, "conductivity_by_axis_within_one_100_nm_grain_W_per_m_K": {"a": 3.3, "b": 3.8, "c": 3.2}, "frequency_below_which_heat_is_carried_in_100_nm_grains_cm-1": {"50%": 66, "90%": 125}, "percent_of_heat_by_the_lowest_three_branches_in_100_nm_grains": 58, "lattice_thermal_diffusivity_mm2_per_s": 4.0, "isochoric_heat_capacity_MJ_per_m3_K": 1.36, "heat_carriers": {"median_free_path_nm": 35, "median_speed_km_per_s": 2.1, "median_lifetime_ps": 15, "percent_of_heat_capacity_that_carries_half_the_heat": 2.3}, "frequency_below_which_heat_is_carried_cm-1": {"50%": 52, "90%": 114}, "percent_of_heat_by_frequency_cm-1": {"0 to 20": 16, "20 to 40": 21, "40 to 60": 22, "60 to 80": 18, "80 to 100": 8, "100 to 120": 8, "120 to 140": 4, "over 140": 3}, "percent_of_heat_by_branch": {"1": 37, "2": 18, "3": 17, "4": 4, "5": 4, "6": 2, "7 to 24": 17}, "modes_that_carry_the_most_heat": [{"branch": 1, "at": "q = (0, 1/17, 0)", "equivalent_wavevectors": 2, "frequency_cm-1": 10, "speed_km_per_s": 2.2, "lifetime_ps": 780, "percent_of_heat": 3.1}, {"branch": 1, "at": "q = (0, 1/17, 1/9)", "equivalent_wavevectors": 4, "frequency_cm-1": 16, "speed_km_per_s": 2.2, "lifetime_ps": 410, "percent_of_heat": 3.1}, {"branch": 1, "at": "q = (1/9, 1/17, 0)", "equivalent_wavevectors": 4, "frequency_cm-1": 15, "speed_km_per_s": 2.2, "lifetime_ps": 350, "percent_of_heat": 2.6}, {"branch": 2, "at": "q = (1/9, 0, −1/9)", "equivalent_wavevectors": 2, "frequency_cm-1": 14, "speed_km_per_s": 2.2, "lifetime_ps": 490, "percent_of_heat": 2.2}, {"branch": 1, "at": "q = (1/9, 0, −1/9)", "equivalent_wavevectors": 2, "frequency_cm-1": 13, "speed_km_per_s": 2.2, "lifetime_ps": 410, "percent_of_heat": 1.8}, {"branch": 3, "at": "q = (0, 0, 1/9)", "equivalent_wavevectors": 2, "frequency_cm-1": 22, "speed_km_per_s": 4.2, "lifetime_ps": 110, "percent_of_heat": 1.8}, {"branch": 3, "at": "q = (1/9, 0, 0)", "equivalent_wavevectors": 2, "frequency_cm-1": 22, "speed_km_per_s": 4.2, "lifetime_ps": 110, "percent_of_heat": 1.7}, {"branch": 1, "at": "q = (1/9, 1/17, 1/9)", "equivalent_wavevectors": 4, "frequency_cm-1": 22, "speed_km_per_s": 2.2, "lifetime_ps": 220, "percent_of_heat": 1.3}], "heat_capacity_weighted_anharmonic_linewidth_percent_of_frequency": 1.0, "cubic_forces_at_classical_thermal_displacements_percent_of_harmonic": 18, "four_phonon_percent_of_heat_carrying_phonons_scattering": 9, "tunnelling_percent_of_conductivity": 2}, "ground_state": {"method": "r²SCAN+rVV10", "program": "dft", "energy_above_hull_meV_per_atom": 34, "magnetic_order": "none"}, "notes_on_the_results": {"notes": ["The conductivity would be 13% higher without four-phonon scattering, and 1% lower in the relaxation-time approximation.", "Our own correction for the longest sound waves, which phono3py's mesh samples poorly, gives 8% of the conductivity.", "The grains' walls are taken to scatter every phonon. The conductivity in grains includes 0.14 W/(m K) of tunnelling, which was calculated again with the walls' scattering added to the modes' widths. The values by axis within one grain include tunnelling.", "By the fitted force constants, the lowest optical mode at Γ is 67 cm⁻¹, with 44% of its kinetic energy on Se (29% on Se1 and 14% on Se2), 30% on Ba and 20% on Sr; and the lowest mode of the waves that double the cell, at q = (1/2, 0, 1/2), is 48 cm⁻¹, moving the atoms mostly along b, with 50% of its kinetic energy on Ba and 41% on Se (41% on Se2). A mode can be low because its atoms are heavy, so these shares needn't show which atom is held most loosely.", "A separate calculation of its harmonic spectrum, by frozen waves, found no imaginary mode at its own wavevectors."]}, "run_times": {"this_property": ["Drawing of randomly displaced supercells: 2 s on 4 vCPUs (AMD EPYC).", "r²SCAN+rVV10 single point, 156 runs: from 6 s (40 atoms, 4 k-points) to 19 s (40 atoms, 12 k-points) on 16 vCPUs (AMD EPYC), summing to 29 min.", "r²SCAN+rVV10 single point, 26 runs (24 atoms): from 15 s (2×2×2 k-mesh) to 22 s (8 k-points) on 4 vCPUs (AMD EPYC), summing to 7.9 min.", "r²SCAN DFPT permittivity and Born charges with their ground state (8 atoms, 54 k-points, further k-points of its own for the field's response): 23 s on 16 vCPUs (AMD EPYC).", "phono3py and FourPhonon, phonon Boltzmann transport with three-phonon scattering and randomly sampled four-phonon processes, after a fit of force constants to given forces (8 atoms, 1,377 three-phonon q-points): 4.6 min on 16 vCPUs (AMD EPYC).", "Together these used 9.5 vCPU-hours."]}}